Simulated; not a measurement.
{"formula": "C3H10Cl2N2", "space_group": "P2_1/c", "property": "electric field gradients and quadrupole couplings", "method": {"name": "r²SCAN+rVV10", "program": "dft", "known_error": "In our tests on 74 crystals, 83 quadrupole couplings of various elements lay typically 10% from the measured ones, and within 25% four times in five, though small ones can be far off."}, "notes": ["The gradients are for atoms at rest. Vzz is the tensor's principal value of largest size. A coupling is the size of eQVzz/h, for the isotope's tabulated quadrupole moment Q (Stone, IAEA, INDC(NDS)-0833, 2021). A site's number counts its element's sites in the structure's order.", "Our tests had no ²H, and no ¹⁴N in a molecule. Where water or a CH₃, NH₃ or NH₄ group turns, a measured coupling is an average, and can be far smaller.", "The remaining notes are on the crystal's structure and ground state.", "In a crystal of molecules, the gap in r²SCAN+rVV10 was typically 35 to 45% narrower than by G₀W₀ in our tests."], "caution": "Some of these results are doubtful; see the notes after them.", "structure": {"cell": {"a": 6.996, "b": 10.44, "c": 10.989, "beta": 128.15}, "sites": [["C", "4e", 0.0853, 0.2414, 0.189], ["C", "4e", 0.1906, 0.0904, 0.3978], ["C", "4e", 0.2839, 0.1788, 0.9524], ["H", "4e", 0.0598, 0.1559, 0.1235], ["H", "4e", 0.0865, 0.7278, 0.8393], ["H", "4e", 0.1054, 0.1563, 0.9194], ["H", "4e", 0.1678, 0.1813, 0.6693], ["H", "4e", 0.2081, 0.0115, 0.3404], ["H", "4e", 0.315, 0.0814, 0.5234], ["H", "4e", 0.3537, 0.0984, 0.9274], ["H", "4e", 0.4123, 0.2062, 0.0735], ["H", "4e", 0.4438, 0.7387, 0.618], ["H", "4e", 0.4726, 0.1091, 0.3319], ["N", "4e", 0.2599, 0.2897, 0.8579], ["N", "4e", 0.5008, 0.1802, 0.4065], ["Cl", "4e", 0.1126, 0.5954, 0.1688], ["Cl", "4e", 0.3488, 0.5677, 0.6849]], "relaxed_in": "r²SCAN+rVV10", "starting_structure": "a measured one from the Crystallography Open Database"}, "values": {"sites": {"C1": {"Vzz_1e21_V_per_m2": 4.33, "asymmetry": 0.04}, "C2": {"Vzz_1e21_V_per_m2": -4.76, "asymmetry": 0.78}, "C3": {"Vzz_1e21_V_per_m2": 4.45, "asymmetry": 0.05}, "H1": {"Vzz_1e21_V_per_m2": 2.61, "asymmetry": 0.08, "isotope": "2H", "quadrupole_coupling_size_MHz": 0.18, "highest_NQR_line_MHz": 0.139}, "H2": {"Vzz_1e21_V_per_m2": 2.67, "asymmetry": 0.07, "isotope": "2H", "quadrupole_coupling_size_MHz": 0.185, "highest_NQR_line_MHz": 0.142}, "H3": {"Vzz_1e21_V_per_m2": 2.61, "asymmetry": 0.07, "isotope": "2H", "quadrupole_coupling_size_MHz": 0.18, "highest_NQR_line_MHz": 0.138}, "H4": {"Vzz_1e21_V_per_m2": 2.7, "asymmetry": 0.09, "isotope": "2H", "quadrupole_coupling_size_MHz": 0.186, "highest_NQR_line_MHz": 0.144}, "H5": {"Vzz_1e21_V_per_m2": 2.5, "asymmetry": 0.09, "isotope": "2H", "quadrupole_coupling_size_MHz": 0.173, "highest_NQR_line_MHz": 0.133}, "H6": {"Vzz_1e21_V_per_m2": 2.46, "asymmetry": 0.05, "isotope": "2H", "quadrupole_coupling_size_MHz": 0.17, "highest_NQR_line_MHz": 0.13}, "H7": {"Vzz_1e21_V_per_m2": 2.7, "asymmetry": 0.08, "isotope": "2H", "quadrupole_coupling_size_MHz": 0.187, "highest_NQR_line_MHz": 0.144}, "H8": {"Vzz_1e21_V_per_m2": 2.73, "asymmetry": 0.08, "isotope": "2H", "quadrupole_coupling_size_MHz": 0.189, "highest_NQR_line_MHz": 0.145}, "H9": {"Vzz_1e21_V_per_m2": 2.8, "asymmetry": 0.21, "isotope": "2H", "quadrupole_coupling_size_MHz": 0.193, "highest_NQR_line_MHz": 0.155}, "H10": {"Vzz_1e21_V_per_m2": 2.89, "asymmetry": 0.21, "isotope": "2H", "quadrupole_coupling_size_MHz": 0.2, "highest_NQR_line_MHz": 0.16}, "N1": {"Vzz_1e21_V_per_m2": 3.08, "asymmetry": 0.42, "isotope": "14N", "quadrupole_coupling_size_MHz": 1.52, "highest_NQR_line_MHz": 1.3}, "N2": {"Vzz_1e21_V_per_m2": 12.2, "asymmetry": 0.93, "isotope": "14N", "quadrupole_coupling_size_MHz": 6.03, "highest_NQR_line_MHz": 5.92}, "Cl1": {"Vzz_1e21_V_per_m2": 36.8, "asymmetry": 0.06, "Vzz_axis": "towards a neighbouring C", "isotope": "35Cl", "quadrupole_coupling_size_MHz": 72.8, "highest_NQR_line_MHz": 36.4}, "Cl2": {"Vzz_1e21_V_per_m2": 2.12, "asymmetry": 0.32, "Vzz_axis": "at 13° to the line to its nearest atom, an H", "isotope": "35Cl", "quadrupole_coupling_size_MHz": 4.19, "highest_NQR_line_MHz": 2.13}}}, "ground_state": {"method": "r²SCAN+rVV10", "program": "dft", "energy_above_hull_meV_per_atom": 298, "magnetic_order": "none"}, "notes_on_the_results": {"notes": ["By Löwdin's projections, Cl1's p orbital along the axis of Vzz holds 1.26 electrons, and the two across it 1.95 each on average; Cl2's p orbital along the axis of Vzz holds 1.86 electrons, and the two across it 1.93 each on average. These counts move charge from anions to cations, so they compare only between sites with like neighbours, and to about 0.03 electron. In our tests such counts followed large changes of a gradient, but not always those of about 10%.", "Where the asymmetry is near 1, Vzz's sign and axis say little."]}, "run_times": {"this_property": ["r²SCAN+rVV10 single point with electric field gradients (68 atoms, 72 k-points): 22 s on 16 vCPUs (Intel Xeon).", "r²SCAN+rVV10 single point (68 atoms, 72 k-points): 25 s on 16 vCPUs (Intel Xeon).", "Together these used 13 vCPU-minutes."]}}